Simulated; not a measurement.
{"film": "Rh", "face": "Rh(100)", "precursor": "Rh(CH2CHCH2)(CO)2", "co_reactants": ["HCOOH"], "about": "A calculated cycle of thermal atomic layer deposition (ALD), in growth on one face of the film itself, so it says nothing of nucleation on another material. Its values are calculated, and use a measurement only where they say so. The precursor and the process may never have been tried, and volatility wasn't calculated. * marks an adsorbed species, (g) a gas and (s) a solid. Formulas show which atoms are joined, and no multiple bonds.", "caveat": "In rev-vdW-DF2's tests of this slab with Cl, CO and an adatom, a finer k-mesh than the energies' moved an energy of adsorption by up to 0.01 eV (0.6%), a wider cell (where the site was the same) by 0.007 eV (0.4%), and more held layers by 0.02 eV (1.1%), where the percentages are of those energies' mean size.", "series": ["Thermal ALD on Rh(100) with HCOOH, in which the metal's precursor changes", "Thermal ALD on Rh(100) from Rh(CH2CHCH2)(CO)2, in which the co-reactant changes", "Thermal ALD from Rh(CH2CHCH2)(CO)2 and HCOOH, in which the film or its face changes"], "conditions": "Rh(CH2CHCH2)(CO)2 at 10 Pa for 2 s, then HCOOH at 100 Pa for 10 s, each followed by 5 s in vacuum.", "method": {"slab": "The slab was cut from the crystal at rev-vdW-DF2's lattice (a = 3.811 Å), and is 7.6 Å thick, with its lowest 60% of atoms held. In rev-vdW-DF2 its surface energy is 14% above that of the lowest face that was tried, (111).", "dft": "Plane-wave PAW DFT in our DFT code. Each adsorbed fragment and each step was calculated alone on a slab about 11 to 14 Å wide. Learned potentials proposed poses and paths, and rev-vdW-DF2 gave the structures and the adsorbates' harmonic vibrations. r²SCAN+rVV10, optB88-vdW and RPBE are single points on those. optB88-vdW is close kin to rev-vdW-DF2, so their agreement shows little. RPBE has no dispersion, and can leave a molecule unbound on those structures, which acts as a false barrier to its landing, so its kinetics means little for bulky precursors.", "network": "The steps were listed by rule: the loss of each ligand, the scissions of small fragments, chosen transfers of H and of ligands, and the ways to volatile products. A step outside that list may be faster. A metal complex or silane that any of our cycles doses is taken only in the pose in which it lands, even where a step makes it on the face. Some have a form that is lower by 0.2 to about 2 eV, so such a step can be far too slow. A larger ligand breaks down only by the one or two routes that a rough search with the learned potential PET-MAD found easiest, and takes H in one order. That choice matters: for one Ru precursor, adding other cycles' carbon fragments cut the growth 7 to 600 times, and the precursor's own deposition thousands of times.", "rates": "Harmonic transition-state theory, on the adsorbates' own modes less a saddle's lowest, with those under 50 cm⁻¹ raised to that, and ideal gases with their full entropy. There's no tunnelling, and equivalent paths count once. Diffusion and a molecule's landing in its adsorbed state are assumed to have no barrier. An atom joins or leaves a solid, with no barrier, as a bare adatom. On a flat face a lone one usually lies well above the solid, so the last ligand may leave more easily at a real step or island. A metal atom can also do so with one of the face's O, as at a kink, and in a further run with one halogen. Either can give etching, which may or may not be real. Where DFT's layers of a compound film's own elements, or of Al or Zn, gather into islands, atoms also pass straight between those and the solids, which can speed etching as well as growth, though a step's values are a lone adatom's. Other atoms first have to leave theirs.", "simulation": "Our own mean-field rate equations, with 15 sites a nm² and nothing fitted to measurements, ran from the clean face for up to 100 cycles. Residues can go on building up for thousands, so even a growth that isn't marked as still changing may later fall, or stop. By-products never return, one with a metal, Si or B but no C or H leaves no faster than its vapour pressure in that functional allows (where it isn't also a reactant, and the calculated solids and 100 Pa of O2 can make it up; RPBE's is often many powers of ten above the others', and can give false etching), and the face keeps its structure. In a cycle, residues stay on top and block the face, and a solid that their chemical potentials favour is only noted. The precursor was also run by itself, on the steps that all its cycles on this face share, and once more with its metal's carbides, nitrides, oxides and phosphides free to grow and one atomic layer of the film within reach. Any carbon of its own can also become graphite, with no barrier, in a third such run, and in no other. In those three its own O, and its N except on a nitride, are crowded as its other fragments are. No other solid has a surface of its own, so the model can miss the growth of an oxide that ends a real window. The cycles ended sooner only where they repeated exactly, or were very slow to integrate. Any others are marked as still changing if their deposit varied by over 5% plus 0.005 atoms a nm² in the last 30, unless they swing. A swing's mean can depend on the time steps. Bare foreign adatoms that are under 1e-20 a site name no solid, unless the face also holds islands of them, or bare carbon chains.", "crowding": "A fragment's binding weakens as in DFT's layers of it, or of one with the same two or more atoms other than H, and steeply beyond the densest, which a small cell can make too sharp for a large ligand. Any other, and NH3, is raised by the layer's spreading pressure times its van der Waals footprint, and if it's volatile by at most its binding. Any attraction in DFT's layers is left out, unless single atoms gather into islands. A gas with a calculated vapour pressure counts as volatile above 1e-4 Pa, a sharp switch that can itself start or stop the growth. Only this cycle's own layers lend their curves, so another cycle on this face may crowd the same fragment differently. A molecule that may lie on top of the layer takes almost no room, so one that evaporates slowly can pile up past a layer. A metal complex's saddle is raised as its reactants are, and any other by the mean of its two sides. There are no hydrogen bonds between unlike species, so NH3 and H2O are hindered too much. In 5678 of our rev-vdW-DF2 calculations of a fragment or a saddle in a layer of another, made after this rule was chosen, the mean rise was 0.52 eV, and 0.80 eV by this rule, whose mean error was 0.50 eV (77% of the rises' mean size). 40% of those layers were of O, CO, Cl or F, and 75% on pure metals. A full layer can jam, since a step's products need their whole size in it, which can give a false lack of growth. Growth can be very sensitive to those sizes: making one residue 7% smaller cut one cycle's a hundredfold, and giving fragments that differ only in H their own sizes, in place of one, moved some onsets by over 200 K, in several functionals alike. The model also assumes that H crowds only H, that bare metal atoms crowd only each other, that a co-reactant's own O, N, halogen, Si, B, Al or Zn species crowd only each other (but for O beside a halide or oxide precursor), and that all the rest crowd each other. In DFT's layers those groups do crowd each other. The assumption stands in for a real layer's defects and for reactions on top of it, so the groups' amounts can add up to more than a real face holds. One further run has a single group. Where a layer was calculated in two cells, and its lone fragment binds more strongly in the wider one than in the narrower, that gain is left out, as is any smaller repulsion."}, "checks_against_measurements": ["This model missed our pass mark against published processes (70% of each outcome right, and temperatures within 50 K, better than guessing their median and 75% in order). So did an earlier version, whose cases guided its changes. It ran at its own doses, on flat faces, and is fitted to no case, but wasn't built blind to any. Growth counted, self-limited or not, at any temperature that the paper tried, unless one foreign solid stayed favoured. The figures are rev-vdW-DF2's. Its new cases are too few for a pass. Of 6 processes that grew the metal, it grew it in 3, but all of those are just old cases with one more dose. In 6 that grew an oxide or a nitride, it grew no metal, but nothing else either. For 7 precursors, its temperatures of decomposition were a mean 219 K from the published ones (42% of the absolute temperature; +162 K with its sign), or 120 K (23%; +40 K) if their carbon can become graphite, against 85 K for guessing their median. Many of the published ones are only upper bounds, and one is disputed. On the old cases, which are no test of the changes, it grew the metal in 19 of the 24 that did (RPBE in 4, and rev-vdW-DF2 in 2 if every adsorbate crowds every other), and wrongly in 3 of the 11 that didn't. It was off by 78 K (16%; +58 K) in 18 lowest reported temperatures of growth, against 47 K for guessing, and by 267 K (50%; +255 K) in 8 of decomposition, or 126 K (24%; +37 K) with graphite, against 86 K. Temperatures outside 50 to 650 °C count as those ends, and without graphite 9 of the 15 precursors didn't decompose below 650 °C. Most of the processes that grew the metal burn the ligands of Ru, Rh or Ir, and none confirms the model's growth from a chloride, or of a silicide or an aluminide.", "The model also missed our pass mark on published processes for Co, Cu, Ni, Pt, W and four nitrides, with no silicide or aluminide among them. They were listed beforehand, but the model was then changed after runs on closely related cycles, and a few weren't calculated. In rev-vdW-DF2 it grew the metal in 13 of 15 that did (7 if every adsorbate crowds every other, and 4 in RPBE), though two of those were only a Cu precursor's own decomposition. The count stayed at 13 until more of nitrogen's steps were added, which made it 14, but that came after these results had been seen, so the gain is no test. It grew the metal in just 2 of 12 more that had been set aside as poorer tests. It grew a conducting nitride in 2 of 10 that did, and only from 450 °C. Of 28 that gave an oxide, another nitride or nothing, it wrongly grew the conductor in 11 (4 with that crowding), and nothing in 14. With O₂ or O₃ as the only co-reactant, all 12 processes of Co, Cu, Ni and W really gave oxides, but it gave the metal in 7. It was off by a mean 122 K (23% of the absolute temperature; +89 K with its sign) in 11 lowest reported temperatures of growth, most of all on the nitrides, against 79 K for guessing their median. In 11 temperatures of decomposition, many only bounds and none on Cu or Ni, it was off by 264 K (51%; +264 K), or 135 K (26%; +84 K) with graphite, against 66 K. Those figures count as 650 °C the 2 that didn't grow below that, and the 7 that didn't decompose (1 with graphite).", "Against the tabulated enthalpies of 26 whole reactions of 12 precursors (halides, carbonyls and RuO₄), for each molecule of precursor, the mean absolute error was 1.57 eV (47% of the mean size) in rev-vdW-DF2, 1.59 (47%) in r²SCAN+rVV10, 1.94 (57%) in optB88-vdW and 1.76 (52%) in RPBE. Every one was too far uphill in every method, so the methods' spread doesn't show this error. VASP repeated three of them in all but RPBE, and was a further 0.05 to 0.36 eV uphill (2% to 13% of the error). In rev-vdW-DF2, 93 differences between them of over 0.3 eV (5.1 on average) were 15% off, and 95% had the right sign. So rev-vdW-DF2 missed our pass mark (0.5 eV and 15%). For 3 that burn two precursors' ligands, the mean absolute error was 5.53 eV (8.9% of the mean size) in rev-vdW-DF2, 4.46 (7.1%) in r²SCAN+rVV10, 5.67 (9.1%) in optB88-vdW and 4.88 (7.8%) in RPBE. So rev-vdW-DF2 missed our pass mark (the same).", "Against 15 barriers of small molecules on Ru, Rh, Ir and NiAl, derived from measurements (three are those of functionals that match molecular beams, one of them RPBE), the mean absolute error was 0.41 eV (46% of the mean size) in rev-vdW-DF2, 0.50 (55%) in r²SCAN+rVV10, 0.35 (39%) in optB88-vdW and 0.16 (18%) in RPBE. On average rev-vdW-DF2 put the 7 from the gas 0.56 eV (77%) too low, the 5 splittings on the surface 0.29 eV (31%) too low and the 3 recombinations 0.28 eV (22%) too high. In rev-vdW-DF2, 29 differences between them of over 0.2 eV (0.87 on average) were 58% off, and 86% had the right sign. So rev-vdW-DF2 missed our pass mark (0.2 eV and 25%, with differences under 50% off and 85% right in sign). RPBE met it. Trends between faces are barely tested. No measured case had a halogen, a precursor or a large ligand, or was on Mo or a silicide.", "Against 9 binding energies of H, O and small molecules on Ru, Rh and Ir, derived from measurements, the mean absolute error was 0.33 eV (29% of the mean size) in rev-vdW-DF2, 0.49 (43%) in r²SCAN+rVV10, 0.33 (29%) in optB88-vdW and 0.29 (25%) in RPBE. In rev-vdW-DF2, all of them were too strong. RPBE's error is mostly that of NH₃ and two alkanes, which it binds too weakly or not at all. In rev-vdW-DF2, 7 differences between them of over 0.2 eV (0.61 on average) were 25% off, and 100% had the right sign. So rev-vdW-DF2 missed our pass mark (0.2 eV and 25%, with differences under 50% off and 85% right in sign). Trends between faces are barely tested. No measured case had a halogen, a precursor or a large ligand, or was on Mo or a compound."], "this_network": {"fragments": 50, "steps": {"with a saddle": 82, "with no saddle on their lowest proposed path": 1}, "layers": 12}, "how_steps_are_given": "Each functional's list is the reaction energy and the barrier (electronic, in eV), and log10 of the rate constant per second at 200, 300 and 400 °C. All are for the bare face, and count from reactants that lie apart, so crowding changes them. A rate is the constant times each reactant's coverage, and a landing's is for one site at its dose's pressure. The bonds and the prefactor are rev-vdW-DF2's, and the prefactor goes with the electronic barrier at 300 °C. The lists of fastest steps rank only scissions, chosen transfers and desorption, and not additions or most other reverse steps, which may be faster.", "cycle": {"simulation": "rev-vdW-DF2's at 375 °C", "outcome": "self-limited growth, with solid C favoured", "its mean cycle's balance for each Rh atom, to two figures, without traces but with side reactions, which an endless supply of gas can make huge": "Rh(CH2CHCH2)(CO)2(g) + 21 HCOOH(g) → Rh(s) + 18 CO2(g) + 0.11 C2H2(g) + 7.7 CO(g) + 23 H2(g) + 0.13 H2O(g)", "route": "One closed route along that cycle's net flows, for one unit of Rh. Others run beside it, so its net reaction needn't be the balance.", "net": {"reaction": "Rh(CH2CHCH2)(CO)2(g) + 3 HCOOH(g) → Rh(s) + 8 CO(g) + 11/2 H2(g)", "electronic energy, and free energy at 200, 300 and 400 °C with each gas at 1 bar, in eV": {"rev-vdW-DF2": [8.44, 0.87, -0.41, -1.68], "r²SCAN+rVV10": [9.19, 1.62, 0.35, -0.93], "optB88-vdW": [7.89, 0.33, -0.95, -2.22], "RPBE": [7.62, 0.05, -1.22, -2.5]}, "agreement": "The functionals disagree on the sign at 300 °C, where they differ by up to 1.57 eV, or 214% of its mean size.", "by_other_methods": {"about": "Enthalpy at 298 K, partly from measurement. The gases and the solid's free atoms are in each method, in Gaussians, with rev-vdW-DF2's vibrations. The atoms condense by their elements' measured enthalpies of sublimation (CRC Handbook, 2000), and a compound forms from its elements in rev-vdW-DF2. It has no spin–orbit coupling, whose lowering of a heavy atom would put deposition further downhill. No rate or simulation uses it. Against the tabulated enthalpies of 12 reductions of gaseous halides and oxides by H₂, the mean absolute error was 0.46 eV (20% of the mean size) in ωB97M-V, 0.55 (23%) in ωB97M(2) and 0.35 (15%) in CCSD(T). So ωB97M-V missed our pass mark (0.5 eV and 15%). On the 26 reactions by which the slabs' methods were checked, the mean absolute error was 0.72 eV (21% of the mean size) in ωB97M-V, 0.85 (25%) in ωB97M(2) and 0.32 (9.4%) in CCSD(T). On the 3 that burn ligands, the mean absolute error was 1.68 eV (2.7% of the mean size) in ωB97M-V, 1.68 (2.7%) in ωB97M(2) and 0.32 (2.1%) in CCSD(T) (on the 1 that gave a value). No scored case had Rh or Ir.", "enthalpy_at_25_°C_eV": {"CCSD(T)": 4.5, "ωB97M-V": 4.57, "ωB97M(2)": 4.97}}}, "doses": [{"dose": "Rh(CH2CHCH2)(CO)2", "sum": "Rh(CH2CHCH2)(CO)2(g) → Rh(s) + 2 CO(g) + 5/2 H2(g) + 3 C*", "steps": [{"step": "Rh(CH2CHCH2)(CO)2(g) → Rh(CH2CHCH2)(CO)2*", "rev-vdW-DF2": [-3.73, 0.0, 3.8, 3.7, 3.7], "r²SCAN+rVV10": [-4.36, 0.0, 3.8, 3.7, 3.7], "optB88-vdW": [-3.59, 0.0, 3.8, 3.7, 3.7], "RPBE": [-1.72, 0.0, 3.8, 3.7, 3.7]}, {"step": "Rh(CH2CHCH2)(CO)2* → Rh(CH2CHCH)(CO)2* + H*", "rev-vdW-DF2": [-0.23, 0.33, 10.6, 11.0, 11.4], "r²SCAN+rVV10": [-0.26, 0.34, 10.5, 11.0, 11.3], "optB88-vdW": [-0.24, 0.37, 10.2, 10.7, 11.1], "RPBE": [-0.13, 0.38, 10.1, 10.6, 11.0], "bonds_at_the_saddle": "C–H 1.62 Å", "log10_prefactor": 14.0}, {"step": "Rh(CH2CHCH)(CO)2* → Rh(CO)2* + CH2CHCH*", "rev-vdW-DF2": [-0.27, 0.2, 11.0, 11.3, 11.6], "r²SCAN+rVV10": [-0.33, 0.19, 11.0, 11.4, 11.6], "optB88-vdW": [-0.24, 0.2, 10.9, 11.3, 11.6], "RPBE": [-0.32, 0.17, 11.2, 11.6, 11.8], "bonds_at_the_saddle": "Rh–C 2.65 Å", "log10_prefactor": 13.1}, {"step": "Rh(CO)2* → Rh(CO)* + CO*", "rev-vdW-DF2": [0.14, 0.18, 10.3, 10.6, 10.8], "r²SCAN+rVV10": [0.11, 0.11, 11.1, 11.3, 11.4], "optB88-vdW": [0.18, 0.22, 9.9, 10.2, 10.5], "RPBE": [0.23, 0.35, 8.6, 9.2, 9.6], "bonds_at_the_saddle": "Rh–O 3.03 Å", "log10_prefactor": 12.2}, {"step": "CH2CHCH* → CH2CCH* + H*", "rev-vdW-DF2": [-0.34, 0.24, 11.4, 11.7, 11.9], "r²SCAN+rVV10": [-0.38, 0.25, 11.3, 11.6, 11.8], "optB88-vdW": [-0.31, 0.29, 10.9, 11.3, 11.6], "RPBE": [-0.32, 0.26, 11.2, 11.5, 11.8], "bonds_at_the_saddle": "C–H 1.56 Å", "log10_prefactor": 13.8}, {"step": "CH2CCH* → CHCCH* + H*", "rev-vdW-DF2": [0.21, 0.82, 6.1, 7.3, 8.2], "r²SCAN+rVV10": [0.14, 0.79, 6.4, 7.6, 8.5], "optB88-vdW": [0.29, 0.93, 4.9, 6.4, 7.4], "RPBE": [0.32, 0.93, 4.9, 6.4, 7.4], "bonds_at_the_saddle": "C–H 1.43 Å", "log10_prefactor": 14.6}, {"step": "CHCCH* → CHC* + CH*", "rev-vdW-DF2": [-0.73, 0.86, 4.3, 5.8, 6.9], "r²SCAN+rVV10": [-0.85, 0.86, 4.3, 5.8, 6.9], "optB88-vdW": [-0.63, 0.95, 3.4, 5.1, 6.3], "RPBE": [-0.68, 0.93, 3.6, 5.2, 6.4], "bonds_at_the_saddle": "C–C 1.79 Å", "log10_prefactor": 13.4}, {"step": "Rh(CO)* → Rh* + CO*", "rev-vdW-DF2": [-0.11, 0.23, 10.5, 11.0, 11.3], "r²SCAN+rVV10": [-0.09, 0.24, 10.4, 10.9, 11.2], "optB88-vdW": [-0.16, 0.17, 11.1, 11.5, 11.7], "RPBE": [-0.18, 0.12, 11.7, 11.9, 12.1], "bonds_at_the_saddle": "Rh–C 2.56 Å", "log10_prefactor": 13.0}, {"step": "CHC* → C2* + H*", "rev-vdW-DF2": [0.84, 1.5, -1.5, 1.1, 2.9], "r²SCAN+rVV10": [0.73, 1.49, -1.4, 1.2, 3.0], "optB88-vdW": [0.82, 1.49, -1.4, 1.1, 3.0], "RPBE": [0.9, 1.55, -2.1, 0.6, 2.5], "bonds_at_the_saddle": "C–H 1.63 Å", "log10_prefactor": 14.3}, {"step": "C2* → 2 C*", "rev-vdW-DF2": [-1.88, 0.79, 4.3, 5.7, 6.7], "r²SCAN+rVV10": [-2.01, 0.79, 4.3, 5.7, 6.7], "optB88-vdW": [-1.68, 0.91, 3.0, 4.6, 5.8], "RPBE": [-1.75, 0.85, 3.7, 5.2, 6.3], "bonds_at_the_saddle": "C–C 1.80 Å", "log10_prefactor": 12.7}, {"step": "CO* → CO(g)", "times": "2", "rev-vdW-DF2": [2.12, 2.12, -6.1, -2.3, 0.3], "r²SCAN+rVV10": [2.33, 2.33, -8.4, -4.2, -1.3], "optB88-vdW": [2.06, 2.06, -5.5, -1.8, 0.7], "RPBE": [1.66, 1.66, -1.3, 1.7, 3.7], "log10_prefactor": 16.3}, {"step": "CH* → C* + H*", "rev-vdW-DF2": [-0.2, 0.64, 7.6, 8.6, 9.3], "r²SCAN+rVV10": [-0.31, 0.61, 8.0, 9.0, 9.6], "optB88-vdW": [-0.14, 0.74, 6.7, 7.8, 8.7], "RPBE": [-0.11, 0.73, 6.7, 7.9, 8.7], "bonds_at_the_saddle": "C–H 1.39 Å", "log10_prefactor": 14.3}, {"step": "2 H* → H2*, with no saddle by assumption", "times": "5/2", "note": "Many starts of H2* fell apart as they relaxed on the learned potential PET-MAD, so the simulation lets it split and rejoin with no saddle, beside any path that has one. DFT didn't test that.", "reaction_energy_eV": {"rev-vdW-DF2": 0.99, "r²SCAN+rVV10": 1.2, "optB88-vdW": 0.89, "RPBE": 0.8}}, {"step": "H2* → H2(g)", "times": "5/2", "rev-vdW-DF2": [0.05, 0.05, 11.3, 11.2, 11.2], "r²SCAN+rVV10": [0.08, 0.08, 11.0, 11.0, 11.0], "optB88-vdW": [0.07, 0.07, 11.1, 11.1, 11.1], "RPBE": [-0.05, 0.0, 12.4, 12.1, 11.9], "log10_prefactor": 11.7}, {"step": "Rh* → Rh(s)", "reaction_energy_eV": {"rev-vdW-DF2": -0.83, "r²SCAN+rVV10": -0.84, "optB88-vdW": -0.76, "RPBE": -0.67}}]}, {"dose": "HCOOH", "sum": "3 HCOOH(g) + 3 C* → 6 CO(g) + 3 H2(g)", "steps": [{"step": "HCOOH(g) → HCOOH*", "times": "3", "rev-vdW-DF2": [-0.79, 0.0, 5.1, 5.0, 5.0], "r²SCAN+rVV10": [-0.98, 0.0, 5.1, 5.0, 5.0], "optB88-vdW": [-0.82, 0.0, 5.1, 5.0, 5.0], "RPBE": [-0.17, 0.0, 3.3, 3.2, 3.1]}, {"step": "HCOOH* → COOH* + H*", "times": "3", "rev-vdW-DF2": [-0.78, 0.22, 10.2, 10.4, 10.6], "r²SCAN+rVV10": [-1.0, 0.07, 11.8, 11.7, 11.7], "optB88-vdW": [-0.67, 0.32, 9.2, 9.6, 9.9], "RPBE": [-0.4, 0.56, 6.6, 7.4, 8.0], "bonds_at_the_saddle": "C–H 1.32 Å", "log10_prefactor": 12.4}, {"step": "COOH* → CO* + OH*", "times": "3", "rev-vdW-DF2": [-0.6, 0.59, 7.4, 8.5, 9.2], "r²SCAN+rVV10": [-0.63, 0.66, 6.7, 7.9, 8.8], "optB88-vdW": [-0.68, 0.53, 8.0, 9.0, 9.7], "RPBE": [-0.75, 0.43, 9.1, 9.9, 10.5], "bonds_at_the_saddle": "C–O 1.47 Å", "log10_prefactor": 13.7}, {"step": "OH* → H* + O*", "times": "3", "rev-vdW-DF2": [0.03, 0.86, 5.6, 6.9, 7.8], "r²SCAN+rVV10": [-0.03, 0.95, 4.7, 6.1, 7.2], "optB88-vdW": [0.06, 0.92, 5.0, 6.4, 7.4], "RPBE": [0.17, 0.95, 4.6, 6.1, 7.1], "bonds_at_the_saddle": "O–H 1.44 Å", "log10_prefactor": 14.5}, {"step": "C* + O* → CO*", "times": "3", "rev-vdW-DF2": [-0.24, 1.76, -6.1, -2.8, -0.5], "r²SCAN+rVV10": [-0.05, 1.95, -8.1, -4.5, -2.0], "optB88-vdW": [-0.37, 1.76, -6.1, -2.8, -0.5], "RPBE": [-0.64, 1.67, -5.1, -2.0, 0.2], "bonds_at_the_saddle": "C–O 1.87 Å", "log10_prefactor": 12.6}, {"step": "CO* → CO(g)", "times": "6", "values": "as above"}, {"step": "2 H* → H2*, with no saddle by assumption", "times": "3", "values": "as above"}, {"step": "H2* → H2(g)", "times": "3", "values": "as above"}]}]}, "competing_reactions": {"fastest_steps_of_each_reactant_and_ligand": {"Rh(CH2CHCH2)(CO)2*": [{"step": "Rh(CH2CHCH2)(CO)2* → Rh(CH2CHCH2)(CO)* + CO*", "rev-vdW-DF2": [-0.24, 0.15, 12.2, 12.4, 12.6], "r²SCAN+rVV10": [-0.26, 0.14, 12.2, 12.5, 12.7], "optB88-vdW": [-0.27, 0.09, 12.8, 12.9, 13.0], "RPBE": [-0.25, 0.08, 12.9, 13.0, 13.1], "bonds_at_the_saddle": "Rh–C 2.51 Å", "log10_prefactor": 13.7}, {"step": "Rh(CH2CHCH2)(CO)2* → Rh(CO)2* + CH2CHCH2*", "rev-vdW-DF2": [-0.37, 0.24, 11.5, 11.9, 12.2], "r²SCAN+rVV10": [-0.38, 0.31, 10.8, 11.3, 11.7], "optB88-vdW": [-0.44, 0.16, 12.4, 12.6, 12.8], "RPBE": [-0.48, 0.14, 12.6, 12.8, 13.0], "bonds_at_the_saddle": "Rh–C 3.06 Å", "log10_prefactor": 14.1}, {"step": "Rh(CH2CHCH2)(CO)2* → Rh(CH2CHCH)(CO)2* + H*", "values": "as above"}, {"step": "Rh(CH2CHCH2)(CO)2* → Rh(CH2CHCH2)(CO)2(g)", "rev-vdW-DF2": [3.73, 3.73, -20.9, -14.0, -9.1], "r²SCAN+rVV10": [4.36, 4.36, -27.6, -19.5, -13.9], "optB88-vdW": [3.59, 3.59, -19.4, -12.7, -8.1], "RPBE": [1.72, 1.72, 0.5, 3.7, 5.9], "log10_prefactor": 18.8}], "HCOOH*": [{"step": "HCOOH* → HCOO* + H*", "rev-vdW-DF2": [-0.68, 0.4, 10.5, 11.0, 11.3], "r²SCAN+rVV10": [-0.82, 0.41, 10.4, 10.9, 11.2], "optB88-vdW": [-0.69, 0.41, 10.5, 10.9, 11.2], "RPBE": [-0.5, 0.46, 9.8, 10.4, 10.8], "bonds_at_the_saddle": "O–H 1.48 Å", "log10_prefactor": 14.5}, {"step": "HCOOH* → COOH* + H*", "values": "as above"}, {"step": "HCOOH* → HCOOH(g)", "rev-vdW-DF2": [0.79, 0.79, 8.2, 9.5, 10.4], "r²SCAN+rVV10": [0.98, 0.98, 6.1, 7.8, 9.0], "optB88-vdW": [0.82, 0.82, 7.8, 9.2, 10.1], "RPBE": [0.17, 0.17, 13.0, 13.1, 13.1], "log10_prefactor": 16.4}], "CH2CHCH2*": [{"step": "CH2CHCH2* → CH2CHCH* + H*", "rev-vdW-DF2": [-0.13, 0.35, 10.2, 10.6, 10.9], "r²SCAN+rVV10": [-0.21, 0.31, 10.6, 10.9, 11.2], "optB88-vdW": [-0.04, 0.44, 9.2, 9.8, 10.2], "RPBE": [0.02, 0.48, 8.7, 9.4, 9.9], "bonds_at_the_saddle": "C–H 1.62 Å", "log10_prefactor": 13.7}], "CO*": [{"step": "CO* → CO(g)", "values": "as above"}, {"step": "CO* → C* + O*", "rev-vdW-DF2": [0.24, 2.0, -8.6, -5.0, -2.5], "r²SCAN+rVV10": [0.05, 2.01, -8.7, -5.1, -2.5], "optB88-vdW": [0.37, 2.13, -10.0, -6.1, -3.4], "RPBE": [0.64, 2.31, -11.9, -7.7, -4.8], "bonds_at_the_saddle": "C–O 1.87 Å", "log10_prefactor": 12.6}]}, "the_precursor_alone": {"about": "One dose and purge of the precursor on the clean face at 400 °C, in rev-vdW-DF2's simulation.", "gases_given_off_less_taken_up_per_nm2": {"H2(g)": 10, "CO(g)": 8.7, "Rh(CH2CHCH2)(CO)2(g)": -4.4, "C2H2(g)": 0.49}, "left_on_each_nm2": {"C*": 12}, "one_of_its_routes": "Rh(CH2CHCH2)(CO)2(g) → Rh(s) + 2 CO(g) + 5/2 H2(g) + 3 C*", "steps": [{"step": "Rh(CH2CHCH2)(CO)2(g) → Rh(CH2CHCH2)(CO)2*", "values": "as above"}, {"step": "Rh(CH2CHCH2)(CO)2* → Rh(CH2CHCH)(CO)2* + H*", "values": "as above"}, {"step": "Rh(CH2CHCH)(CO)2* → Rh(CO)2* + CH2CHCH*", "values": "as above"}, {"step": "Rh(CO)2* → Rh(CO)* + CO*", "values": "as above"}, {"step": "CH2CHCH* → CH2CCH* + H*", "values": "as above"}, {"step": "CH2CCH* → CHCCH* + H*", "values": "as above"}, {"step": "CHCCH* → CHC* + CH*", "values": "as above"}, {"step": "Rh(CO)* → Rh* + CO*", "values": "as above"}, {"step": "CHC* → C2* + H*", "values": "as above"}, {"step": "C2* → 2 C*", "values": "as above"}, {"step": "CO* → CO(g)", "times": "2", "values": "as above"}, {"step": "CH* → C* + H*", "values": "as above"}, {"step": "2 H* → H2*, with no saddle by assumption", "times": "5/2", "values": "as above"}, {"step": "H2* → H2(g)", "times": "5/2", "values": "as above"}, {"step": "Rh* → Rh(s)", "values": "as above"}]}, "by_thermodynamics": {"about": "Each reactant's most favourable overall reaction by itself or with the film, whatever its rate, among the calculated solids and this network's gases, by rev-vdW-DF2's free energy at 300 °C.", "Rh(CH2CHCH2)(CO)2": {"reaction": "Rh(CH2CHCH2)(CO)2(g) → Rh(s) + 11/4 C(s) + CO2(g) + 5/4 CH4(g)", "electronic energy, and free energy at 200, 300 and 400 °C with each gas at 1 bar, in eV": {"rev-vdW-DF2": [-2.98, -3.39, -3.47, -3.55], "r²SCAN+rVV10": [-3.1, -3.51, -3.59, -3.67], "optB88-vdW": [-2.92, -3.33, -3.41, -3.49], "RPBE": [-2.18, -2.58, -2.67, -2.74]}, "agreement": "The functionals agree on the sign at 300 °C, where they differ by up to 0.92 eV, or 28% of its mean size."}, "HCOOH": {"reaction": "HCOOH(g) → 3/4 CO2(g) + 1/4 CH4(g) + 1/2 H2O(g)", "electronic energy, and free energy at 200, 300 and 400 °C with each gas at 1 bar, in eV": {"rev-vdW-DF2": [-0.48, -0.78, -0.84, -0.9], "r²SCAN+rVV10": [-0.51, -0.81, -0.87, -0.93], "optB88-vdW": [-0.5, -0.8, -0.86, -0.92], "RPBE": [-0.62, -0.92, -0.98, -1.04]}, "agreement": "The functionals agree on the sign at 300 °C, where they differ by up to 0.14 eV, or 16% of its mean size."}}, "decomposition_in_the_gas": {"method": "Single points in Gaussian bases in our DFT code, on PBE0-D3(BJ) structures, for the single steps that a search with the learned potential OrbMol-v2 found likeliest. Saddles have transition-state theory's rates, and bonds that break without one a ceiling, from rejoining at every collision. The rates are for 10 Pa of the vapour in 100 Pa of N2, and are forward ones alone, so less is lost where the products rejoin. Surfaces, chains and routes of several steps aren't counted, and can be far faster. Against 5 measured rates of silanes' and aluminium alkyls' eliminations at high pressure, the rates were off by a mean factor of 18.1 in ωB97M-V, 19.8 in PBE0-D3(BJ) and 86.0 in r²SCAN-D4. As free-energy barriers, in ωB97M-V, 8 differences between them of over 0.2 eV (0.68 on average) were 29% off, and 100% had the right sign. So ωB97M-V missed our pass mark (tenfold, with differences under 50% off and 85% right in sign). No transition metal's rate was checked, nor the slowing at low pressure. These rates aren't in the simulation.", "Rh(CH2CHCH2)(CO)2": {"fastest_at_400_°C": "Rh(CH2CHCH2)(CO)2 → Rh(CH2CHCH2)(CO) + CO", "log10 of a ceiling on the calculated channels' forward rate per second at 200, 300 and 400 °C": {"ωB97M-V": [-1.3, 1.8, 3.7], "PBE0-D3(BJ)": [-3.8, 0.0, 2.5], "r²SCAN-D4": [-5.3, -1.3, 1.5], "ωB97M(2)": [-3.3, 0.4, 2.8], "CCSD(T)": [-2.2, 1.2, 3.3]}}, "HCOOH": {"fastest_at_400_°C": "HCOOH → H2O + CO", "log10 of the calculated channels' forward rate per second at 200, 300 and 400 °C": {"ωB97M-V": [-18.4, -13.1, -9.4], "PBE0-D3(BJ)": [-18.0, -12.8, -9.1], "r²SCAN-D4": [-16.7, -11.7, -8.2], "ωB97M(2)": [-18.3, -13.0, -9.3], "CCSD(T)": [-18.4, -13.1, -9.3]}}}}, "simulated_growth": {"about": "Simulated every 25 °C. Growth is the metal's atoms a nm² in the last cycle, and counts from 0.15. It's unlimited, as in chemical vapour deposition, if it's over 30 or if a dose of the precursor by itself still deposits over a quarter as much after 200 to 1,900 s of it, on the shared steps, which lack any traps or routes that this cycle's add. That deposit may then still be changing, by tenfold or more. What one reactant deposits otherwise is named at about that share, and etching is a net loss of the metal. Such rates assume an endless supply of gas. Self-limited growth needn't be saturated, since the cycle may clear the residues that stop a reactant by itself. A window is where growth is self-limited, the metal's share of the deposit is within 9 at.% of the film's, the precursor doesn't go on depositing with its residues, and no foreign solid is named. One is named only if it's favoured at the end of every dose (in unlimited growth, of the precursor's), among the elements and the incomplete set of compounds, nearly all binary, that were calculated. The face also has to hold over one atom a nm² of each of its foreign elements, even if only in whole ligands, so a solid may be favoured within a window too. Of several, the one that gains most for each of its atoms is named, though another may be more stable. Where the cycles swing, and no solid passes that test in all of them, one that passes it in over half of them is named. All four functionals put every checked deposition from a halide, a carbonyl or RuO4 too far uphill, by about half of its enthalpy's mean size, so a lack of growth, or etching, may be false even where they agree.", "doubt": "The precursor's carbon has no sink in the model's main runs, so any that stays shuts the face, and limits the growth by assumption. A lack of deposition by the precursor alone, or a window's upper end, is therefore no sign that it's stable. In the other limit, if its carbon can also become graphite with no barrier, which may be too easy, the precursor alone first goes on depositing at 175 °C in rev-vdW-DF2. Only bare C atoms and chains become graphite, so any other fragments can jam the face, and delay that by over 100 K. At 325 to 400 °C in rev-vdW-DF2; 375 to 400 °C in optB88-vdW the cycles don't settle, but swing, and their mean is given. Such swings need the model's uniform layer, and may not be real. Near or below the simulated amounts of C*, DFT's layers rebuild the face or react, so their saturation is unsure, and a real face may go on reacting.", "rev-vdW-DF2": {"outcomes": {"50 to 275 °C": "no growth of Rh, with solid C favoured", "300 °C": "self-limited growth, with solid C favoured", "325 °C": "no growth of Rh, with solid C favoured", "350 to 400 °C": "self-limited growth, with solid C favoured", "425 to 650 °C": "self-limited growth"}, "°C": [100, 150, 200, 250, 300, 350, 400], "Rh in a cycle": [0, 0, 0, 0, 0.28, 0.21, 0.38], "Rh from the precursor alone, with no sink for its carbon": [0, 0, 0, 0, 0, 0, 0], "Rh from the precursor alone, if its residues can form solids, and its carbon graphite, with no barrier": [0, 0.024, 2.8, 18, 170, 1600, 11000], "where_the_layer_swings_from_cycle_to_cycle_so_that_the_last_ones'_mean_is_given": "325 to 400 °C", "C left in broken ligands by its first dose": [7.7, 13, 13, 13, 13, 12, 12], "at_275_°C_where_the_cycles_give_no_growth": {"left_on_each_nm2": {"C*": 11, "CHC*": 0.46, "O*": 0.31}, "most_limiting_step": "C* + O* → CO*, in the dose and purge of HCOOH. Its barrier on the bare face is 1.76 eV. Made ten times faster both ways, it raises the growth a few cycles later from 0.081 to 0.29, the most of 23 tried that pile up no residue. Over the last 20 of 200 more cycles the mean growth is 0.28 with that haste, and 0.081 without."}}, "r²SCAN+rVV10": {"outcomes": {"50 to 300 °C": "no growth of Rh, with solid C favoured", "325 to 425 °C": "self-limited growth, with solid C favoured", "450 to 650 °C": "self-limited growth"}, "°C": [100, 150, 200, 250, 300, 350, 400], "Rh in a cycle": [0, 0, 0, 0, 0.1, 1.3, 2.8], "Rh from the precursor alone, with no sink for its carbon": [0.019, 0, 0, 0, 0, 0, 0], "Rh from the precursor alone, if its residues can form solids, and its carbon graphite, with no barrier": [0.0078, 0.031, 2.0, 20, 200, 1800, 13000], "where_the_layer_swings_from_cycle_to_cycle_so_that_the_last_ones'_mean_is_given": "375 °C", "C left in broken ligands by its first dose": [6.8, 12, 13, 13, 13, 13, 12], "at_300_°C_where_the_cycles_give_no_growth": {"left_on_each_nm2": {"C*": 11, "O*": 2.3, "CHC*": 0.23}, "most_limiting_step": "C* + O* → CO*, in the dose and purge of HCOOH. Its barrier on the bare face is 1.95 eV. Made ten times faster both ways, it raises the growth a few cycles later from 0.1 to 0.6, the most of 27 tried that pile up no residue. Over the last 20 of 200 more cycles the mean growth is 0.6 with that haste, and 0.1 without."}}, "optB88-vdW": {"outcomes": {"50 to 350 °C": "no growth of Rh, with solid C favoured", "375 to 400 °C": "self-limited growth, with solid C favoured", "425 to 650 °C": "self-limited growth"}, "°C": [100, 150, 200, 250, 300, 350, 400], "Rh in a cycle": [0, 0, 0, 0.0065, 0.011, 0.033, 1.1], "Rh from the precursor alone, with no sink for its carbon": [0, 0, 0, 0, 0, 0, 0], "Rh from the precursor alone, if its residues can form solids, and its carbon graphite, with no barrier": [0.013, 0.03, 2.2, 20, 190, 1800, 12000], "where_the_layer_swings_from_cycle_to_cycle_so_that_the_last_ones'_mean_is_given": "375 to 400 °C", "C left in broken ligands by its first dose": [9.6, 13, 13, 13, 13, 12, 12], "at_350_°C_where_the_cycles_give_no_growth": {"left_on_each_nm2": {"C*": 12}, "most_limiting_step": "HCOOH* → COOH* + H*, in the dose and purge of HCOOH. Its barrier on the bare face is 0.32 eV. Made ten times faster both ways, it raises the growth a few cycles later from 0.033 to 2.2, the most of 22 tried that pile up no residue. Over the last 20 of 200 more cycles the mean growth is 2.2 with that haste, and 0.033 without."}}, "RPBE": {"outcomes": {"50 to 650 °C": "no growth of Rh, with solid C favoured"}, "°C": [100, 150, 200, 250, 300, 350, 400], "Rh in a cycle": [0, 0, 0, 0, 0, 0, 0], "Rh from the precursor alone, with no sink for its carbon": [0, 0, 0, 0, 0, 0, 0], "Rh from the precursor alone, if its residues can form solids, and its carbon graphite, with no barrier": [0, 0.0057, 0.76, 11, 74, 790, 7000], "C left in broken ligands by its first dose": [11, 10, 10, 10, 9.3, 8.6, 8.4], "at_400_°C_where_the_cycles_give_no_growth": {"left_on_each_nm2": {"C*": 8.4}, "most_limiting_step": "Rh(CH2CHCH2)(CO)2* → Rh(CH2CHCH)(CO)2* + H*, in the dose and purge of Rh(CH2CHCH2)(CO)2. Its barrier on the bare face is 0.38 eV. Made ten times faster both ways, it raises the growth a few cycles later from 3e-07 to 3e-06, the most of 26 tried that pile up no residue. Over the last 20 of 200 more cycles the mean growth is 3.1e-06 with that haste, and 3.1e-07 without."}}, "rev-vdW-DF2, if every adsorbate crowds every other": {"50 to 625 °C": "no growth of Rh, with solid C favoured", "650 °C": "self-limited growth, with solid C favoured"}}, "one_simulated_cycle": {"about": "The mean of the last 46 of the 100 cycles, which swing, of rev-vdW-DF2's simulation at 375 °C, on each nm². Only the largest amounts are given.", "doses": [{"dose": "Rh(CH2CHCH2)(CO)2", "gases_given_off_less_taken_up": {"H2(g)": 1.5, "CO(g)": 1.2, "Rh(CH2CHCH2)(CO)2(g)": -0.62, "C2H2(g)": 0.065}, "left_after_its_purge": {"C*": 12}}, {"dose": "HCOOH", "gases_given_off_less_taken_up": {"HCOOH(g)": -13, "H2(g)": 13, "CO2(g)": 11, "CO(g)": 3.5, "H2O(g)": 0.078}, "left_after_its_purge": {"C*": 10}}]}, "simulated_window_up_to_400_°C": {"rev-vdW-DF2": "none", "r²SCAN+rVV10": "none", "optB88-vdW": "none", "RPBE": "none", "agreement": "No functional has one.", "rev-vdW-DF2, if every adsorbate crowds every other": "none", "self-limited growth, without the window's other conditions": {"rev-vdW-DF2": "300 and 350 to 400 °C", "r²SCAN+rVV10": "325 to 400 °C", "optB88-vdW": "375 to 400 °C", "RPBE": "none"}}}